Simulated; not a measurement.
{"formula": "Pd3S", "space_group": "Cmcm", "property": "plasma frequency and Fermi velocity", "method": {"name": "r²SCAN", "program": "The DFT code and BoltzTraP2 26.3.1", "known_error": "In our tests on 28 metals, its plasma frequencies missed the measured ones by 13% in the median and were mostly too high, most of all in the magnets Fe and FeSn, at 1.7 and 2.6 times the measured."}, "notes": ["BoltzTraP2 interpolated the bands from 294 irreducible k-points. The sums over the Fermi surface are at 300 K, without spin–orbit coupling. The plasma frequency is Drude's, unscreened. All electrons are taken to have one mean free path λ, which isn't calculated. Correlations that make electrons heavier are left out."], "values": {"plasma_frequency_eV": 2.68, "rms_fermi_velocity_1e5_m_per_s": 4.42, "resistivity_times_mean_free_path_1e-16_ohm_m2": 33.8, "lowest_plasma_frequency_eV": 1.82, "highest_plasma_frequency_eV": 3.52, "resistivity_times_mean_free_path_along_best_axis_1e-16_ohm_m2": 21.0, "resistivity_times_mean_free_path_along_worst_axis_1e-16_ohm_m2": 60.8}, "structure": {"cell": {"a": 7.357, "b": 5.352, "c": 6.411}, "sites": [["Pd", "4a", 0, 0, 0], ["Pd", "8g", 0.1942, 0.3452, 0.25], ["S", "4c", 0, 0.6919, 0.25]], "relaxed_in": "r²SCAN", "starting_structure": "a calculated one from the Materials Project"}, "ground_state": {"method": "r²SCAN", "program": "dft", "energy_above_hull_meV_per_atom": 0, "magnetic_order": "none"}, "notes_on_the_results": {"notes": ["The plasma frequency is 3.52 eV along a, 2.42 along c and 1.82 along b, with a root mean square of 2.68.", "The resistivity times λ is 21.0 × 10⁻¹⁶ Ω m² along a, 40.6 along c and 60.8 along b, with a harmonic mean of 33.8."]}, "run_times": {"this_property": ["r²SCAN single point with band energies (8 atoms, 360 k-points, bands at 111 k-points): 16 s on 4 vCPUs (AMD EPYC).", "r²SCAN single point with band energies, 2 runs (8 atoms, 360 k-points): 6 s (bands at 294 k-points) and 18 s (bands at 320 k-points) on 16 vCPUs.", "BoltzTraP2, band interpolation and Boltzmann transport, 2 runs (8 atoms, 5 bands): 3 s (111 irreducible k-points) and 3 s (294 irreducible k-points) on 4 vCPUs (AMD EPYC).", "Together these used 7.9 vCPU-minutes."]}}